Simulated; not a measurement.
{"formula": "CaNb2O6", "space_group": "Pbam", "property": "spin–orbit splittings at the band edges", "method": {"name": "r²SCAN with spin–orbit coupling", "program": "dft", "known_error": "In our tests on 11 semiconductors with no atom heavier than tellurium, r²SCAN's split-off energies were typically 5% under the measured ones (in Carrier and Wei, arXiv:cond-mat/0403409), while its gaps are usually too narrow, and its spin splittings have had only one test against measurement (Sakano et al., arXiv:1205.3005)."}, "notes": ["The bands, and so the gap, were made self-consistent with spin–orbit coupling, with no atom moved.", "The crystal has an inversion, which with time reversal keeps every level twofold, so no band's spins are split.", "Coordinates of k are in the reciprocal axes of the conventional cell.", "The remaining notes are on the crystal's structure and ground state.", "In a wide-gap oxide of Ti, V, Nb, Ta, Mo or W, the gap in r²SCAN is typically 0 to 15% below the measured edge of absorption, by our tests."], "structure": {"cell": {"a": 5.53, "b": 11.225, "c": 3.792}, "sites": [["Ca", "2a", 0, 0, 0], ["Nb", "4h", 0.0399, 0.3578, 0.5], ["O", "4g", 0.1126, 0.3764, 0], ["O", "4h", 0.1068, 0.7888, 0.5], ["O", "4h", 0.2322, 0.5375, 0.5]], "relaxed_in": "r²SCAN", "starting_structure": "a guess, made by putting other elements into another crystal's structure, and relaxing or resizing it with learned potentials"}, "values": {"r²SCAN_gap_without_the_coupling_eV": 3.16, "r²SCAN_gap_with_the_coupling_eV": 3.16, "valence_top_at": "near k = (0.21, 0, 0.5)", "conduction_bottom_at": "Γ", "valence_spin_splitting_meV": 0, "valence_spin_splitting_coefficient_α_eV_Å": 0, "conduction_spin_splitting_meV": 0, "conduction_spin_splitting_coefficient_α_eV_Å": 0}, "ground_state": {"method": "r²SCAN", "program": "dft", "energy_above_hull_meV_per_atom": 61, "magnetic_order": "none"}, "notes_on_the_results": {"notes": ["Without the coupling, neither edge is a threefold level that lies clear of the other bands, so no split-off energy is given.", "The remaining notes are on the crystal's structure and ground state.", "The crystal lies 61 meV per atom above another structure of this formula, a measured one (COD 9000191) in space group Pbcn."]}, "run_times": {"this_property": ["r²SCAN+SOC single point with band energies (18 atoms, 40 k-points, with a search for the band edges over many further k-points): 13 s on 16 vCPUs (AMD EPYC)."]}}